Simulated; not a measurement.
{"formula": "Be2CoCl6", "space_group": "C2/c", "property": "effective masses", "method": {"name": "r²SCAN+U without spin–orbit coupling or phonons, as the bare bands' conductivity masses, averaged over each edge's carriers at 300 K", "program": "The DFT code and BoltzTraP2 26.3.1"}, "notes": ["A carrier's mass is the harmonic mean over directions.", "The distance to the next band is the least at one k-point, among the states within 0.1 eV of the edge.", "The moments are held in their order, which a real crystal may have lost at 300 K. Another order, even of nearly the same energy, can halve or double a heavy mass.", "Values are capped at 50 mₑ. A heavier mass is only rough, and the interpolation's noise can make it far too light.", "These masses can depend strongly on the U, and with the same U two codes differed by a quarter in one of our tests. Real carriers in such a crystal may hop as small polarons, which are left out.", "Coordinates of k are in the reciprocal axes of the conventional cell.", "The remaining notes are on the crystal's structure and ground state.", "In our tests on five chlorides and bromides, the gap in r²SCAN with a U was up to 1.5 eV too narrow.", "r²SCAN+U can choose the wrong magnetic order, or give one to a crystal that really has none."], "caution": "Some of these results are doubtful; see the notes after them.", "values": {"electron_mass_mₑ": "over 50", "electron_masses_by_direction_mₑ": {"at 22° from [101]": "over 50", "along b": "over 50", "at 21° from [10−1]": "over 50"}, "electron_density_of_states_mass_mₑ": 26, "effective_density_of_conduction_states_at_300_K_per_cm3": 3.4e+21, "conduction_bottom_at": "zone-boundary point k = (1, 0, −0.5)", "distance_to_the_next_conduction_band_of_its_spin_eV": 0.05, "hole_mass_mₑ": 5.5, "hole_masses_by_direction_mₑ": {"at 4° from a": 3.8, "along b": 3.9, "at 4° from the normal to the ab plane": 37}, "hole_density_of_states_mass_mₑ": 6.7, "effective_density_of_valence_states_at_300_K_per_cm3": 4.3e+20, "valence_top_at": "zone-boundary point k = (0, 0, 0.5)", "distance_to_the_next_valence_band_of_its_spin_eV": 0.2}, "structure": {"cell": {"a": 12.386, "b": 12.6, "c": 5.792, "beta": 114.19}, "sites": [["Be", "8f", 0.2207, 0.0774, 0.3277], ["Co", "4e", 0, 0.2875, 0.25], ["Cl", "8f", 0.1071, 0.3926, 0.5915], ["Cl", "8f", 0.1196, 0.1958, 0.1069], ["Cl", "8f", 0.1806, 0.0639, 0.6335]], "relaxed_in": "r²SCAN+U (U = 2.3 eV on Co)", "starting_structure": "a calculated one from the Alexandria database"}, "ground_state": {"method": "r²SCAN+U", "program": "dft", "energy_above_hull_meV_per_atom": 32, "magnetic_order": "antiferromagnetic"}, "notes_on_the_results": {"notes": ["Electrons, whose edge lies at the zone-boundary point k = (1, 0, −0.5): 120 mₑ at 22° from [101], 160 along b and 1200 at 21° from [10−1], with a harmonic mean of 200. Their density-of-states mass, with all bands and valleys, is 26.2 mₑ. At the edge's own wavevector, the next band of its spin lies 0.07 eV higher. Among the states within 0.1 eV of the edge, that vertical distance falls to about 0.05 eV."], "on_the_method": {"known_error": "We have no test on magnets or on bands as narrow as its electrons' and holes', whose masses depend strongly on the functional and the U, and whose real carriers often hop as small polarons."}}, "run_times": {"this_property": ["r²SCAN+U single point with band energies, 5 runs (18 atoms, 90 k-points, spin-polarised): from 39 s (bands at 46 k-points) to 3.5 min (bands at 320 k-points) on 16 vCPUs, summing to 9.3 min.", "BoltzTraP2, band interpolation and Boltzmann transport (18 atoms, 14 bands, 278 irreducible k-points): 7 s on 4 vCPUs (AMD EPYC).", "Together these used 2.5 vCPU-hours."]}}